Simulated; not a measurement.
{"formula": "Cu3CoS4", "space_group": "P-43m", "property": "magnetocrystalline anisotropy and orbital moments", "method": {"name": "r²SCAN with spin–orbit coupling, in the projected form, by second variation, summed by tetrahedra", "program": "dft", "known_error": "On 20 ferromagnetic metals in our tests, given their measured structures and orders, it had the measured easy direction for 16 and the anisotropy constant within a factor of two for 10, but another order can reverse its sign. r²SCAN has no unique form for spins that can tilt. On 60 random magnets with small cells, in the DFT code but with smearing, older PAW data and coarser k-meshes, the spin–orbit part in its multicollinear form, which we trust less, differed from the projected form's by a median of 21%, and had the other sign for 6. In the projected form, second variation came within 10% of self-consistent runs for 56 of the 58 of those that had both."}, "notes": ["The anisotropy is for 0 K, and includes the dipolar energy. We haven't tested the orbital moments against measurements.", "The remaining notes are on the crystal's structure and ground state.", "Without a U, r²SCAN can turn an insulating sulfide or selenide with moments into a metal, as r²SCAN did GaV₄S₈ in our tests, though most such metals had no gap in HSE06 either.", "r²SCAN can give a metal moments that are too large, or that the real one lacks, and can choose the wrong order."], "caution": "The crystal's structure or ground state is in some doubt; see the notes after the results.", "structure": {"cell": {"a": 5.277}, "sites": [["Cu", "3c", 0, 0.5, 0.5], ["Co", "1b", 0.5, 0.5, 0.5], ["S", "4e", 0.2549, 0.2549, 0.2549]], "relaxed_in": "r²SCAN", "starting_structure": "a calculated one from the Alexandria database"}, "values": {"anisotropy_constant_MJ_per_m3": -0.36, "anisotropy_energy_meV_per_magnetic_atom": -0.33, "easy_plane_at_right_angles_to": "c", "direction_is_clear_of_the_k_point_error": true, "orbital_moments_μB": {"spins along c": {"Cu": 0.006, "Co": 0.063, "S": 0.004}, "spins along a": {"Cu": 0.005, "Co": 0.056, "S": 0.005}}}, "ground_state": {"method": "r²SCAN", "program": "dft", "energy_above_hull_meV_per_atom": 107, "magnetic_order": "antiferromagnetic"}, "notes_on_the_results": {"notes": ["In the calculated order, spins are opposed in 1/3 of the Co–Co pairs at 5.28 Å and in 2/3 at 7.46 Å. The real crystal's pattern can be another.", "Spin–orbit coupling is added to the collinear state by second variation. In r²SCAN the spin moments within atomic spheres are Cu ±0.16 and 0.00; Co ±2.24; S ±0.16 μB.", "The spins lie in the plane at right angles to c. Along c they cost 0.328 meV per magnetic atom more, so K = −0.358 MJ/m³, to within about 0.029 from the k-points and how they are summed. The order has less symmetry than the crystal, and this is for the domain whose spins are reversed by the shortest step along c and kept by that along a.", "In meV per magnetic atom, the energy along a less that along c is made of −0.239 from spin–orbit coupling in second variation with smearing, −0.053 from removing the smearing and −0.036 from the dipolar fields between the atoms (without a sample's shape). Half the change in each element's spin–orbit energy is Cu −0.168, Co −0.088, S +0.011. That splits what two elements cause together equally between them, and would add up to the first part if second order were exact.", "Orbital moments are means over a site's atoms, projected on orthogonalised (Löwdin) atomic orbitals, in second variation, and positive where parallel to the atom's spin.", "The dipolar part is summed over the spin density of the run without spin–orbit coupling. It leaves out each atom's field on itself, taking an atom to be all the points that lie nearest to it.", "In its projected form, r²SCAN sees the spin density only along the direction that is being tested, so a tilt of the spins away from that direction has no exchange field.", "The finest k-mesh has 1,024 points. The directions' energies are summed on it by tetrahedra, which have no smearing but converge more slowly with the k-mesh. The density, the spin and orbital moments and the elements' shares have a Gaussian smearing of 0.1 eV. The PAW data and the cutoff, of 561 eV, are the defaults of the DFT code.", "The remaining notes are on the crystal's structure and ground state.", "Another structure of this formula, one built by analogy in space group I-42m, lies 69 meV per atom below the crystal.", "The Co ions lie on a symmetry axis and, by a rough count from the net moment, may have their d level partly filled, and no run started from a Jahn–Teller distortion that alternates from ion to ion. So r²SCAN could have missed a gap that needs such a distortion, or an order of the orbitals or charges.", "In its magnetic order, a distortion strains the crystal by up to 2.0%, which is averaged out in the structure that is given."]}, "run_times": {"this_property": ["r²SCAN single point (16 atoms, 128 k-points, spin-polarised): 2.0 min on 4 vCPUs (Intel Xeon).", "NumPy and SciPy, dipolar sum over the spin density: 24 s on 4 vCPUs (Intel Xeon).", "r²SCAN single point with force-theorem magnetic anisotropy, continued from the converged state, 2 runs (16 atoms, 128 k-points, spin-polarised): 4.3 min and 15 min (1,024-point k-mesh for the non-self-consistent bands) on 4 vCPUs (Intel Xeon).", "Together these used 85 vCPU-minutes."]}}